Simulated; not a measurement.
{"formula": "Na3Np3SnS8", "space_group": "R-3m", "property": "relaxed structure and formation energy", "method": {"name": "r²SCAN", "program": "dft", "known_error": "On compounds of Pa to Cm in our tests, with or without rVV10, it missed over 50 measured formation enthalpies by 0.07 to 0.08 eV per atom and 147 volumes by 2.2% on average."}, "notes": ["A learned potential took the relaxation's first steps, and DFT finished it. No distortion of lower symmetry was looked for, except any that an order of spins or orbitals brings, so the crystal may be unstable against one.", "The values with spin–orbit coupling rest on a further run, with no atom moved and the spins started along c. All the others leave it out. With Pa to Cm we haven't tested the coupling's effect on the formation energy against measurement, and it can differ much between functionals and between programs.", "The hull is built from a list of measured and predicted phases of these elements, in the same method. Most of those were relaxed by a learned potential and then loosely by DFT, which in a few left the potential's cell as it was.", "In our tests the cohesive energies of Th to Cm missed by up to 1 eV per atom.", "The states at the Fermi level are averaged over about 0.1 eV.", "A label such as S1 counts that element's sites, in the structure's order.", "The formation energy is relative to bcc Na, α-Np, grey Sn and orthorhombic S₈.", "Our list of phases has no other structure of this formula, so none was compared.", "A partly filled 5f shell has several states in r²SCAN, and a calculation can end in one that is up to 0.1 eV per atom above the lowest, with another gap and another ranking of the magnetic orders.", "The moments on neptunium are the spins alone, without the orbital moment, which opposes the spin and is usually as large or larger. The real moments on neptunium, and their order, may be quite different, or they may vanish.", "Neptunium has no stable isotope, so this crystal is radioactive.", "r²SCAN can give a metal moments that are too large, or that the real one lacks, and can choose the wrong order."], "values": {"formation_energy_eV_per_atom": -1.633, "energy_above_hull_meV_per_atom": 41, "cohesive_energy_eV_per_atom": 4.51, "band_gap_eV": 0.0, "states_at_fermi_level_per_eV_per_atom": 0.31, "unenhanced_sommerfeld_coefficient_mJ_per_K2_per_mol_of_atoms": 0.74, "density_g_per_cm3": 5.13, "volume_Å3_per_atom": 24.92, "magnetic_order": "ferromagnetic", "kind_of_order_is_decided_in_this_method": true, "net_moment_μB_per_formula_unit": 11.53, "formation_energy_with_spin_orbit_eV_per_atom": -1.593, "band_gap_with_spin_orbit_eV": 0.0, "states_at_fermi_level_with_spin_orbit_per_eV_per_atom": 0.4, "dimensions_of_bonding": 3, "is_polar": false, "nearest_neighbours_Å": {"Sn–S": 2.66, "Np–S": 2.79, "Na–S": 2.93}, "neighbours": {"Na": "6 S at 2.93 Å [NaS₆ octahedron, angles 82 to 98°]", "Np": "6 S (2 at 2.79 and 4 at 2.80 Å) [NpS₆ octahedron, angles 82 to 98°]", "Sn": "6 S at 2.66 Å [SnS₆ octahedron, angles 87 to 93°]", "S1": "3 Np at 2.79 Å and 3 Na at 2.93 Å", "S2": "1 Sn at 2.66 Å, 2 Np at 2.80 Å and 2 Na at 2.93 Å"}, "lowest_mixture_of_other_formulas": [{"formula": "Na2NpS3", "space_group": "C2/m", "share_of_atoms": 0.6, "formation_energy_eV_per_atom": -1.746, "structure_is_by_analogy": true}, {"formula": "Np3S5", "space_group": "Pnma", "share_of_atoms": 0.267, "formation_energy_eV_per_atom": -2.105, "structure_is_from": "the Materials Project"}, {"formula": "SnS", "space_group": "Pnma", "share_of_atoms": 0.133, "formation_energy_eV_per_atom": -0.488, "structure_is_from": "the Materials Project"}], "energy_above_that_mixture_meV_per_atom": 41}, "structure": {"cell": {"a": 8.094, "c": 19.769}, "sites": [["Na", "9d", 0.5, 0, 0.5], ["Np", "9e", 0.5, 0, 0], ["Sn", "3a", 0, 0, 0], ["S", "6c", 0, 0, 0.2562], ["S", "18h", 0.1745, 0.8255, 0.5933]], "relaxed_in": "r²SCAN", "before_relaxation": {"source": "a calculated one from the Alexandria database", "space_group": "R-3m", "cell": {"a": 8.098, "c": 19.654}, "sites": [["Na", "9d", 0.5, 0, 0.5], ["Np", "9e", 0.5, 0, 0], ["Sn", "3a", 0, 0, 0], ["S", "6c", 0, 0, 0.2577], ["S", "18h", 0.1594, 0.8406, 0.5934]]}}, "notes_on_the_results": {"notes": ["Through its 6 S, Na shares edges with 4 Na, 4 Np and 2 Sn, and corners with 6 Np. Through its 6 S, Np shares edges with 4 Na, 4 Np and 2 Sn, and corners with 6 Na. Through its 6 S, Sn shares edges with 6 Na and 6 Np.", "Its Fermi level lies about 0.7 eV below a gap of about 0.4 eV, with 2 holes between them for every 15 atoms. r²SCAN puts the filled 5f levels of neptunium too high and the empty ones too low, which can close a gap, and then makes its magnetic order unreliable."]}, "run_times": {"relaxation_and_ground_state": ["The learned potential PET-OMat, first guess at the structure, which DFT may not use (15 atoms): 9 s on 4 vCPUs (Intel Xeon).", "r²SCAN single point, 2 runs (15 atoms, spin-polarised): 80 s (3×3×3 k-mesh) and 3.9 min (98 k-points, light settings) on 4 vCPUs (Intel Xeon).", "r²SCAN single point, 10 runs (spin-polarised): from 47 s (30 atoms, 49 k-points, light settings) to 13 min (30 atoms, 54 k-points, light settings) on 16 vCPUs (Intel Xeon), summing to 33 min.", "r²SCAN single point (30 atoms, 108 k-points, spin-polarised): 41 min on 32 vCPUs (Intel Xeon).", "r²SCAN relaxation (15 atoms, 5×5×5 k-mesh, spin-polarised, 8 steps): 5.6 min on 16 vCPUs (Intel Xeon).", "r²SCAN relaxation (30 atoms, 64 k-points, spin-polarised, 11 steps): 84 min on 32 vCPUs (Intel Xeon).", "r²SCAN single point, with its SCF unconverged (15 atoms, 100 k-points, spin-polarised, light settings): 4.3 min on 4 vCPUs (Intel Xeon).", "r²SCAN single point, with its SCF unconverged (30 atoms, 108 k-points, spin-polarised): 22 min on 16 vCPUs (Intel Xeon).", "r²SCAN relaxation, with its SCF unconverged (30 atoms, 64 k-points, spin-polarised): 22 min on 16 vCPUs (Intel Xeon).", "r²SCAN single point with band energies (15 atoms, 6×6×6 k-mesh, bands at 65 k-points, spin-polarised): 5.0 min on 16 vCPUs (Intel Xeon).", "r²SCAN single point with density of states (15 atoms, 4×4×4 k-mesh, 8×8×8 k-mesh for the density of states, spin-polarised): 2.4 min on 16 vCPUs (Intel Xeon).", "r²SCAN+SOC single point with density of states (15 atoms, 4×4×4 k-mesh, 8×8×8 k-mesh for the density of states): 8.5 min on 16 vCPUs (Intel Xeon).", "Together these used 94 vCPU-hours."]}}